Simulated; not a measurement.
{"material": "amorphous SiO₂/largely crystalline HfO₂ with an oxide layer of Rb, at 10.9×10¹⁴ cations/cm²", "family": "thinner and thicker dipole layers between amorphous silica and largely crystalline hafnia", "design": {"dopant": "Rb", "codopant": null, "share": 50, "cations": 12}, "added_cations_1e14_per_cm2": {"Rb": 10.88}, "method": "Learned potentials made this structure. NEP89 quenched the two films, and PET-MAD relaxed them, and then, with every mass set to 25 u, melted the middle of the stack at 5000 K, held it at 3200 K for 4.5 ps, cooled it to 1400 K in 9 ps and then to 100 K, and relaxed it. r²SCAN at 500 eV (PAW, Γ point, dipole correction) then relaxed it for up to 12 steps, towards 0.12 eV/Å. Atoms tagged 0 stayed where the potentials put them, and those tagged 2 moved as one body. The undoped stacks' and crystalline oxides' values were calculated beforehand in the DFT code, with the same PAW files. A threshold shift is the vacuum step of a blank, which is the same stack with a layer of HfO₂, less this stack's. The blank's layer has as many cations as this one. What HSE06 adds to the blank is taken from a blank with eight. No cell was tested for whether bonds still join the silica to the hafnia.", "check_against_measurements": "At this dose the method failed its check. With La, Al and Y, mean shifts from the blank were 0.37 V off, where predicting no shift gives 0.29, though the three came out in the measured order. From the stack with no layer, which wasn't the check's zero, they were 0.20 V off. The measured values were interpolated or scaled from other doses, and the other elements and quantities are unchecked at this one. No measured shift was compared for Rb.", "limits": "There is no silicon channel, gate metal or fixed charge, and the layer was put at the interface by hand. The potentials have no explicit long-range electrostatics. PET-MAD's energies favour large dipoles more than r²SCAN's do, so it probably exaggerates differences between layers. The slab's free faces can set its gap. The melt's height is fixed by an assumed volume for each oxide, which the added thickness mostly repeats.", "note": "This is one small glass. Its step scatters from glass to glass by 0.6 to 1.2 V, depending on the layer, so only the mean of many is a prediction. A state's shares are as the DFT code divides it among the atoms, and another division would give other shares.", "zero_of_the_shifts": "The blank only adds HfO₂ to HfO₂, which should shift nothing, yet its vacuum step lies 0.41 ± 0.05 V from that of the stack with no layer, for an unknown cause. So the zero of these shifts is unsure by about that much, and those from the blank were mostly more negative than the measured ones.", "threshold_shift_of_all_cells_V": {"mean": -2.973, "standard_error": 0.124, "cells": 98, "mean_from_the_stack_with_no_layer": -2.576}, "r2SCAN": {"vacuum_step_hafnia_less_silica_eV": 3.367, "slab_gap_eV": 0.836, "highest_filled_state_shares": {"O": 0.96, "Si": 0.0, "Hf": 0.04, "Rb": 0.0}, "lowest_empty_state_shares": {"O": 0.6, "Si": 0.38, "Hf": 0.0, "Rb": 0.02}, "threshold_shift_V": -4.067, "largest_force_left_eV_per_angstrom": 1.237, "dopants": {"Rb": {"effective_coordination_number": 5.38, "oxygen_bond_angstrom": 2.877, "share_of_its_oxygens_on_Si": 0.52, "share_of_its_oxygens_on_Hf": 0.5}}, "Si_O_Si_bridges": 45, "oxygens_on_one_Si": 6, "O_O_bonds": 0}, "structure_from_the_learned_potentials": {"cell_angstrom": [10.5, 10.5, 31.0], "elements": "O O O O O O Si Si O Si Si O Si Si O O O Si O O O O O Si O Si O O O O O O Si O O Si Si Si O Si O O O O Si O O O Si O O Si Si Si O Si O O O Si O Si O O O Si O O O Si O O O Hf O Hf O O Hf O O O O O Hf Hf O O O O O O Hf O Hf O O O O Hf O O O O O O Hf Hf Hf Hf O O Hf O O O Hf Hf O O O Hf O O O Hf Hf Hf O Hf O O O Hf Hf O O Hf O O O O O Hf O Rb O Rb Rb O Rb O Rb Rb Rb Rb Rb Rb Rb O Rb O", "tags": "010010110101110000001111100001100101110110010101000011100010001111111111211221122212122212112112111122211112121122222122212122222121121112112111111111111111111111", "positions_angstrom": [[6.141, 8.973, 7.409], [10.333, 4.338, 13.074], [9.391, 1.949, 9.169], [10.166, 5.298, 6.363], [1.273, 7.715, 9.855], [6.963, 2.756, 8.522], [8.315, 3.202, 9.254], [4.889, 0.061, 12.89], [1.742, 6.793, 5.591], [5.134, 8.856, 10.396], [8.683, 5.002, 6.969], [10.022, 5.769, 10.207], [0.112, 2.769, 13.118], [6.86, 10.351, 14.255], [5.403, 3.307, 6.564], [3.148, 7.397, 7.768], [1.824, 9.548, 8.092], [3.17, 6.574, 6.363], [3.683, 3.306, 8.542], [4.172, 9.455, 9.158], [6.675, 9.157, 10.58], [7.349, 1.12, 15.168], [8.766, 7.987, 10.256], [3.327, 3.99, 10.088], [4.937, 7.231, 10.346], [0.199, 6.823, 6.113], [8.494, 9.266, 6.685], [4.538, 7.1, 5.635], [6.724, 8.22, 5.114], [2.864, 2.873, 11.148], [0.016, 2.058, 11.634], [7.877, 6.436, 6.748], [0.592, 8.653, 8.679], [2.148, 5.124, 9.906], [10.077, 9.801, 9.162], [9.206, 1.655, 10.798], [1.063, 6.221, 10.483], [8.291, 9.551, 10.081], [7.638, 0.006, 8.923], [8.653, 6.478, 10.791], [8.193, 3.527, 15.984], [3.407, 5.007, 6.615], [8.854, 4.558, 8.542], [1.133, 6.379, 12.094], [5.357, 8.448, 6.052], [8.862, 6.352, 12.39], [4.016, 9.436, 6.394], [4.011, 3.774, 13.497], [8.147, 7.855, 5.903], [7.968, 3.675, 6.284], [6.979, 1.038, 6.576], [7.304, 10.127, 7.397], [3.135, 2.693, 12.81], [5.604, 5.807, 9.982], [9.685, 1.559, 16.594], [4.506, 4.257, 7.53], [0.11, 7.644, 7.515], [5.345, 5.358, 8.444], [7.688, 9.043, 14.346], [3.329, 9.028, 7.842], [9.567, 7.525, 5.135], [6.842, 2.643, 6.912], [8.146, 2.969, 10.881], [5.152, 9.981, 14.415], [4.435, 9.403, 11.802], [8.687, 2.076, 15.486], [4.698, 4.662, 10.722], [3.715, 1.145, 12.819], [7.191, 5.791, 10.395], [10.34, 5.983, 13.093], [8.778, 0.167, 11.208], [1.652, 2.49, 13.519], [10.365, 3.543, 25.884], [7.38, 1.476, 20.512], [0.849, 7.424, 20.516], [10.363, 10.234, 24.359], [5.114, 9.115, 24.072], [9.633, 7.514, 17.651], [5.169, 9.693, 21.537], [5.113, 6.393, 23.872], [5.114, 3.864, 24.062], [6.861, 3.544, 25.882], [3.472, 5.026, 22.241], [8.613, 9.119, 24.066], [3.747, 6.09, 18.145], [6.863, 4.982, 24.352], [10.366, 6.35, 25.824], [10.361, 1.1, 25.836], [6.739, 5.207, 22.15], [1.612, 9.114, 24.067], [0.204, 2.362, 19.016], [4.545, 9.546, 19.689], [1.612, 7.641, 25.456], [8.627, 7.113, 20.941], [3.427, 0.908, 19.897], [8.614, 3.869, 24.07], [9.051, 4.938, 19.312], [4.864, 6.811, 16.753], [1.867, 5.109, 19.753], [9.3, 3.272, 18.052], [5.121, 1.143, 23.875], [8.613, 6.396, 23.87], [3.36, 8.79, 25.886], [6.978, 10.342, 22.285], [3.329, 10.219, 22.199], [3.383, 4.267, 17.561], [5.062, 6.277, 21.685], [1.613, 2.395, 25.461], [8.443, 8.881, 21.725], [5.113, 7.643, 25.459], [5.4, 1.236, 20.642], [2.036, 7.071, 17.774], [10.366, 4.98, 24.353], [3.364, 6.347, 25.828], [1.618, 6.391, 23.87], [10.362, 8.791, 25.883], [3.363, 10.228, 24.358], [1.983, 3.293, 18.711], [6.863, 6.35, 25.827], [6.864, 8.792, 25.885], [8.614, 1.148, 23.875], [1.781, 5.886, 21.581], [1.615, 3.862, 24.066], [10.33, 9.598, 22.211], [3.365, 3.541, 25.883], [3.364, 4.98, 24.353], [8.612, 7.646, 25.454], [5.115, 2.396, 25.457], [3.366, 1.099, 25.827], [8.597, 5.078, 21.291], [1.609, 1.141, 23.878], [8.287, 10.137, 20.195], [6.196, 7.986, 21.604], [6.864, 10.234, 24.36], [0.315, 6.366, 18.592], [10.456, 5.037, 22.16], [4.941, 6.041, 19.737], [8.614, 2.396, 25.461], [8.252, 3.038, 21.278], [3.068, 1.539, 18.086], [6.868, 1.101, 25.835], [3.17, 7.532, 21.71], [7.679, 2.196, 18.702], [1.695, 9.011, 21.531], [9.47, 2.061, 14.0], [10.253, 10.166, 18.447], [2.657, 2.622, 20.451], [10.206, 9.104, 15.368], [4.801, 7.043, 14.105], [0.419, 4.542, 17.523], [1.688, 10.242, 11.294], [6.422, 0.605, 12.77], [8.079, 6.332, 15.809], [5.488, 2.648, 17.06], [3.503, 9.39, 17.063], [1.059, 1.796, 7.45], [6.721, 3.564, 13.16], [6.945, 7.827, 18.709], [2.009, 4.956, 15.344], [0.015, 6.634, 14.48], [0.332, 2.147, 21.769], [1.8, 10.228, 20.046]]}, "structure_after_r2SCAN": {"cell_angstrom": [10.5, 10.5, 31.0], "elements": "O O O O O O Si Si O Si Si O Si Si O O O Si O O O O O Si O Si O O O O O O Si O O Si Si Si O Si O O O O Si O O O Si O O Si Si Si O Si O O O Si O Si O O O Si O O O Si O O O Hf O Hf O O Hf O O O O O Hf Hf O O O O O O Hf O Hf O O O O Hf O O O O O O Hf Hf Hf Hf O O Hf O O O Hf Hf O O O Hf O O O Hf Hf Hf O Hf O O O Hf Hf O O Hf O O O O O Hf O Rb O Rb Rb O Rb O Rb Rb Rb Rb Rb Rb Rb O Rb O", "tags": "010010110101110000001111100001100101110110010101000011100010001111111111211221122212122212112112111122211112121122222122212122222121121112112111111111111111111111", "positions_angstrom": [[6.141, 8.973, 7.409], [10.044, 4.154, 12.837], [9.391, 1.949, 9.169], [10.166, 5.298, 6.363], [1.232, 7.676, 9.867], [6.963, 2.756, 8.522], [8.318, 3.199, 9.274], [4.72, -0.024, 12.956], [1.742, 6.793, 5.591], [5.005, 8.852, 10.455], [8.683, 5.002, 6.969], [9.942, 5.811, 10.195], [0.147, 2.685, 13.056], [6.874, 10.237, 14.009], [5.403, 3.307, 6.564], [3.148, 7.397, 7.768], [1.824, 9.548, 8.092], [3.17, 6.574, 6.363], [3.683, 3.306, 8.542], [4.172, 9.455, 9.158], [6.538, 9.227, 10.603], [7.583, 0.789, 15.057], [8.65, 8.021, 10.313], [3.316, 3.969, 10.112], [4.896, 7.232, 10.317], [0.199, 6.823, 6.113], [8.494, 9.266, 6.685], [4.538, 7.1, 5.635], [6.724, 8.22, 5.114], [2.918, 2.779, 11.107], [0.089, 1.886, 11.598], [7.877, 6.436, 6.748], [0.592, 8.653, 8.679], [2.076, 5.061, 9.937], [10.077, 9.801, 9.162], [9.228, 1.62, 10.789], [0.998, 6.188, 10.497], [8.118, 9.556, 10.159], [7.638, 0.006, 8.923], [8.593, 6.5, 10.832], [8.985, 2.55, 16.492], [3.407, 5.007, 6.615], [8.854, 4.558, 8.542], [1.022, 6.277, 12.12], [5.357, 8.448, 6.052], [8.829, 6.364, 12.422], [4.016, 9.436, 6.394], [4.239, 3.562, 13.378], [8.147, 7.855, 5.903], [7.968, 3.675, 6.284], [6.979, 1.038, 6.576], [7.304, 10.127, 7.397], [3.185, 2.599, 12.778], [5.567, 5.813, 9.994], [10.134, 0.148, 16.127], [4.506, 4.257, 7.53], [0.11, 7.644, 7.515], [5.345, 5.358, 8.444], [7.71, 8.952, 13.715], [3.329, 9.028, 7.842], [9.567, 7.525, 5.135], [6.842, 2.643, 6.912], [8.179, 2.946, 10.896], [5.219, 9.819, 14.397], [4.296, 9.339, 11.837], [9.18, 1.267, 15.535], [4.657, 4.68, 10.711], [3.466, 0.973, 12.95], [7.149, 5.801, 10.406], [10.243, 5.761, 13.106], [8.684, 0.17, 11.234], [1.696, 2.738, 13.472], [11.143, 2.604, 26.098], [8.185, 0.502, 20.804], [1.628, 6.526, 20.776], [11.142, 9.294, 24.572], [5.892, 8.176, 24.285], [10.234, 6.586, 18.018], [5.94, 8.772, 21.813], [5.891, 5.454, 24.086], [5.892, 2.924, 24.276], [7.64, 2.604, 26.095], [4.247, 4.106, 22.435], [9.392, 8.179, 24.28], [4.447, 5.241, 18.373], [7.642, 4.043, 24.566], [11.144, 5.41, 26.038], [11.14, 0.16, 26.049], [7.489, 4.278, 22.363], [2.391, 8.174, 24.281], [0.995, 1.4, 19.01], [5.339, 8.672, 19.963], [2.391, 6.702, 25.669], [9.42, 6.181, 21.145], [4.194, 0.091, 20.267], [9.393, 2.929, 24.284], [9.728, 4.037, 19.576], [5.588, 6.032, 16.984], [2.647, 4.247, 19.96], [9.975, 2.449, 18.419], [5.899, 0.203, 24.088], [9.392, 5.456, 24.083], [4.139, 7.85, 26.1], [7.78, 9.432, 22.46], [4.086, 9.369, 22.391], [4.071, 3.458, 17.682], [5.818, 5.365, 21.915], [2.392, 1.455, 25.674], [9.257, 7.954, 21.961], [5.891, 6.703, 25.672], [6.193, 0.386, 20.861], [2.7, 6.215, 18.027], [11.144, 4.04, 24.566], [4.142, 5.407, 26.042], [2.396, 5.451, 24.084], [11.14, 7.851, 26.096], [4.142, 9.288, 24.571], [2.749, 2.436, 18.91], [7.641, 5.41, 26.04], [7.642, 7.852, 26.098], [9.393, 0.209, 24.088], [2.563, 4.984, 21.842], [2.394, 2.922, 24.28], [11.123, 8.685, 22.422], [4.143, 2.601, 26.097], [4.143, 4.04, 24.567], [9.391, 6.706, 25.668], [5.893, 1.456, 25.67], [4.144, 0.159, 26.041], [9.347, 4.2, 21.618], [2.388, 0.202, 24.091], [9.14, 9.194, 20.413], [6.966, 7.069, 21.814], [7.642, 9.294, 24.573], [1.02, 5.518, 18.929], [11.246, 4.106, 22.366], [5.68, 5.128, 19.929], [9.392, 1.456, 25.675], [9.05, 2.133, 21.425], [3.908, 0.723, 18.418], [7.646, 0.162, 26.049], [3.975, 6.644, 21.95], [8.516, 1.128, 18.928], [2.487, 8.124, 21.753], [9.705, 1.815, 14.014], [11.069, 9.311, 18.566], [3.324, 1.779, 20.704], [9.286, 8.14, 15.986], [5.713, 6.923, 14.416], [1.08, 3.729, 17.789], [0.427, 9.403, 12.831], [6.206, 0.659, 12.715], [8.386, 5.094, 16.819], [6.233, 1.759, 17.584], [3.954, 8.606, 17.501], [1.374, 1.692, 8.277], [6.885, 3.307, 13.547], [7.542, 7.143, 19.106], [2.378, 4.688, 15.619], [-0.023, 6.192, 14.573], [1.062, 1.203, 22.012], [2.602, 9.322, 20.237]]}, "run_times": ["melt and quench of 2 cells with the learned potential PET-MAD, 64 runs (162 atoms): 3,650 to 7,437 s each on 4 vCPUs (AMD EPYC).", "r²SCAN relaxation, 106 runs (162 atoms): 187 to 972 s each on 16 vCPUs (AMD EPYC, Intel Xeon).", "HSE06 single point, 4 runs (162 atoms): 448 to 1,031 s each on 16 vCPUs (AMD EPYC, Intel Xeon).", "r²SCAN relaxation (162 atoms): 435 s on 16 vCPUs (AMD EPYC)."]}